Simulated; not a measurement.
{"formula": "Li8SrCd4", "space_group": "I4/mmm", "property": "plasma frequency and Fermi velocity", "method": {"name": "r²SCAN", "program": "The DFT code and BoltzTraP2 26.3.1", "known_error": "In our tests on 28 metals, its plasma frequencies missed the measured ones by 13% in the median and were mostly too high, most of all in the magnets Fe and FeSn, at 1.7 and 2.6 times the measured."}, "notes": ["BoltzTraP2 interpolated the bands from 1269 irreducible k-points. The sums over the Fermi surface are at 300 K, without spin–orbit coupling. The plasma frequency is Drude's, unscreened. All electrons are taken to have one mean free path λ, which isn't calculated. Correlations that make electrons heavier are left out."], "structure": {"cell": {"a": 9.981, "c": 5.683}, "sites": [["Li", "8i", 0.3513, 0, 0], ["Li", "8j", 0.2692, 0.5, 0], ["Sr", "2a", 0, 0, 0], ["Cd", "8f", 0.25, 0.25, 0.25]], "relaxed_in": "r²SCAN", "starting_structure": "a calculated one from the Alexandria database"}, "values": {"plasma_frequency_eV": 5.26, "rms_fermi_velocity_1e5_m_per_s": 7.08, "resistivity_times_mean_free_path_1e-16_ohm_m2": 13.5, "lowest_plasma_frequency_eV": 4.45, "highest_plasma_frequency_eV": 6.59, "resistivity_times_mean_free_path_along_best_axis_1e-16_ohm_m2": 9.41, "resistivity_times_mean_free_path_along_worst_axis_1e-16_ohm_m2": 17.4}, "ground_state": {"method": "r²SCAN", "program": "dft", "energy_above_hull_meV_per_atom": 14, "magnetic_order": "none"}, "notes_on_the_results": {"notes": ["The plasma frequency is 4.45 eV in the ab plane and 6.59 along c, with a root mean square of 5.26. On their own k-mesh, these sums have 0.46 states per eV and atom at the Fermi level.", "The resistivity times λ is 17.4 × 10⁻¹⁶ Ω m² in the ab plane and 9.41 along c, with a harmonic mean of 13.5."]}, "run_times": {"this_property": ["r²SCAN single point with band energies (13 atoms, 160 k-points, bands at 36 k-points): 9 s on 4 vCPUs (AMD EPYC).", "r²SCAN single point with band energies, 8 runs (13 atoms, 160 k-points): from 5 s (bands at 84 k-points) to 52 s (bands at 1,269 k-points) on 16 vCPUs, summing to 2.2 min.", "BoltzTraP2, band interpolation and Boltzmann transport, 5 runs (13 atoms, 7 bands): from 7 s (84 irreducible k-points) to 17 s (1,269 irreducible k-points) on 4 vCPUs (AMD EPYC), summing to 51 s.", "Together these used 40 vCPU-minutes."]}}